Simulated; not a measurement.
{"formula": "NaCu(SO4)F", "space_group": "C2/c", "property": "relaxed structure and formation energy", "method": {"name": "r²SCAN+U (U = 3 eV on Cu)", "program": "dft", "known_error": "On oxides, oxysalts and halides of mono- and divalent Cu in our tests, each left out of the fit of its elements' energies, it missed measured formation enthalpies by 0.02 eV per atom on average. Its competing phases and elements may have used one too. Put on one zero, their energies agreed within 0.13 meV per atom in nine of ten, but about one magnetic run in fifty ended in another state."}, "notes": ["A learned potential took the relaxation's first steps, and DFT finished it. No distortion of lower symmetry was looked for, except any that an order of spins or orbitals brings, so the crystal may be unstable against one.", "The hull is built from a list of measured and predicted phases of these elements, in the same method. Most of those were relaxed by a learned potential and then loosely by DFT, which in a few left the potential's cell as it was.", "The energies of the metals with a U, and of O₂, F₂ and Cl₂, each have a shift that is fitted to measured formation enthalpies.", "A label such as O1 counts that element's sites, in the structure's order.", "The formation energy is relative to bcc Na, Cu's fitted energy, orthorhombic S₈, O₂'s fitted energy and F₂'s fitted energy.", "Our list of phases has no other structure of this formula, so none was compared.", "In our tests on ten oxides and oxychlorides of divalent Cu, the gap in r²SCAN with a U missed measured ones by 0.4 eV on average, and was from 1.0 too narrow to 0.4 too wide.", "r²SCAN+U can choose the wrong magnetic order, or give one to a crystal that really has none."], "caution": "Some of these results are doubtful; see the notes after them.", "structure": {"cell": {"a": 6.757, "b": 8.529, "c": 6.852, "beta": 110.08}, "sites": [["Na", "4e", 0, 0.3495, 0.25], ["Cu", "4a", 0, 0, 0], ["S", "4e", 0, 0.6963, 0.25], ["O", "8f", 0.1139, 0.2009, 0.6452], ["O", "8f", 0.1511, 0.4031, 0.9063], ["F", "4e", 0, 0.0929, 0.25]], "relaxed_in": "r²SCAN+U (U = 3 eV on Cu)", "before_relaxation": {"source": "a calculated one from the Materials Project", "space_group": "C2/c", "cell": {"a": 7.194, "b": 8.572, "c": 6.955, "beta": 109.5}, "sites": [["Na", "4e", 0, 0.3497, 0.25], ["Cu", "4a", 0, 0, 0], ["S", "4e", 0, 0.6965, 0.25], ["O", "8f", 0.1021, 0.2006, 0.6386], ["O", "8f", 0.1479, 0.4022, 0.8975], ["F", "4e", 0, 0.0932, 0.25]]}}, "values": {"formation_energy_eV_per_atom": -1.774, "energy_above_hull_meV_per_atom": 0, "band_gap_eV": 2.55, "gap_is_direct": false, "least_direct_gap_eV": 2.58, "density_g_per_cm3": 3.61, "volume_Å3_per_atom": 11.59, "magnetic_order": "antiferromagnetic", "kind_of_order_is_decided_in_this_method": true, "net_moment_μB_per_formula_unit": 0.0, "dimensions_of_bonding": 3, "is_polar": false, "nearest_neighbours_Å": {"S–O": 1.47, "Cu–F": 1.89, "Na–F": 2.19}, "neighbours": {"Na": "1 F at 2.19 Å and 8 O (4 at 2.43 to 2.49 and 4 at 2.85 to 2.91 Å)", "Cu": "2 F at 1.89 Å and 4 O (2 at 2.00 and 2 at 2.37 Å) [CuF₂O₄ octahedron, uneven bonds, angles 85 to 95°]", "S": "4 O (2 at 1.47 and 2 at 1.50 Å)", "O1": "1 S at 1.50 Å, 1 Cu at 2.00 Å (S–O–Cu 124°) and 2 Na at 2.49 and 2.85 Å", "O2": "1 S at 1.47 Å, 1 Cu at 2.37 Å and 2 Na at 2.43 and 2.91 Å", "F": "2 Cu at 1.89 Å (130° apart) and 1 Na at 2.19 Å"}, "shortest_distances_of_other_pairs_Å": {"Na–S": 2.96, "Cu–Cu": 3.43, "Na–Cu": 3.44}, "lowest_mixture_of_other_formulas": [{"formula": "Na2Cu(SO4)2", "space_group": "P-1", "share_of_atoms": 0.812, "formation_energy_eV_per_atom": -1.737, "structure_is_by_analogy": true}, {"formula": "CuF2", "space_group": "P2_1/c", "share_of_atoms": 0.188, "formation_energy_eV_per_atom": -1.878, "structure_is_from": "the Materials Project"}], "energy_above_that_mixture_meV_per_atom": -11}, "notes_on_the_results": {"notes": ["The relaxed crystal is itself among the listed phases, one from the Materials Project, and the Materials Project or the COD lists a sample in its space group.", "Occupations of the d shells' natural orbitals, out of 1 for each spin, with U = 3 eV on Cu: Cu, majority 1.00 × 2, 0.99 × 3 and minority 1.00 × 3, 0.99, 0.24.", "The electrons with a U may settle in several states, and this is the lowest that a search found in this cell.", "The band gap is indirect, from a point near k = (0.58, 0, −0.56) to the zone-boundary point k = (0.5, 0.5, −0.5). The least direct gap lies at a point near k = (0.56, 0, −0.56). Here k is in the reciprocal axes of the conventional cell."]}, "run_times": {"relaxation_and_ground_state": ["r²SCAN+U single point, 10 runs (16 atoms): from 9 s (63 k-points, light settings) to 3.0 min (245 k-points, spin-polarised) on 4 vCPUs, summing to 8.0 min.", "r²SCAN+U single point, 8 runs (spin-polarised, light settings): from 10 s (16 atoms, 63 k-points) to 16 s (32 atoms, 32 k-points) on 16 vCPUs (AMD EPYC), summing to 1.7 min.", "r²SCAN+U search for the lowest filling of the orbitals, 2 runs (16 atoms, 18 k-points, spin-polarised, light settings): 9 to 74 s each on 4 vCPUs (AMD EPYC).", "r²SCAN+U relaxation (16 atoms, 60 k-points, spin-polarised, 7 steps): 35 s on 4 vCPUs (Intel Xeon 6975P-C).", "r²SCAN+U single point with band energies (16 atoms, 245 k-points, bands at 185 k-points, spin-polarised): 4 s on one H100 GPU.", "r²SCAN+U single point with band energies (16 atoms, 245 k-points, bands at 34 k-points, spin-polarised): 58 s on 4 vCPUs (Intel Xeon 6975P-C).", "Together these used 71 vCPU-minutes and 4 s of an H100."]}}